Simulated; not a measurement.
{"title": "H₂S(g) → SH* + H*, at neighbouring atoms of two dimers in one row (bare Ge and bare Ge) on Ge(001)-2×1", "sort": "dissociative adsorption", "process": "epitaxy on Ge from the vapour, or its doping, pretreatment or contamination", "equation": "H₂S(g) → SH* + H*", "surface": "Ge(001)-2×1: rows of dimers, eight to a cell. It is clean. The site is neighbouring atoms of two dimers in one row (Ge and Ge), which are bare. In the equation, * marks a group on the surface.", "molecules": ["hydrogen sulfide"], "series": [{"series": "dissociative adsorption, as the reaction changes (crystal: Ge; face: (001)-2×1; cover of the other sites: none; at neighbouring atoms of two dimers in one row (bare Ge and bare Ge))", "what_changes": "the reaction", "here": "H₂S(g) → SH* + H*"}, {"series": "dissociative adsorption, as the crystal changes (reaction: H₂S(g) → SH* + H*; face: (001)-2×1; cover of the other sites: none; site: neighbouring atoms of two dimers in one row)", "what_changes": "the crystal", "here": "Ge, at neighbouring atoms of two dimers in one row (bare Ge and bare Ge)"}, {"series": "dissociative adsorption, as the site changes (reaction: H₂S(g) → SH* + H*; crystal: Ge; face: (001)-2×1; cover of the other sites: none)", "what_changes": "the site", "here": "at neighbouring atoms of two dimers in one row (bare Ge and bare Ge)"}], "method": {"slab": "The slab has 7 atomic layers, and was built at the bulk's r²SCAN+rVV10 lattice constants. Its lowest two layers are held, as is the underside's ending of H. The top's reconstruction and cover were chosen, and weren't tested against others. For this record DFT relaxed all but the 64 held atoms of the slab's 144 (Ge₁₁₂H₃₂), in a periodic cell of 16.00 by 16.00 Å at 90° (2.56 nm²) that is 25 Å high.", "dft": "Plane-wave PAW DFT in our DFT code, with a cutoff of 510 eV (around which the plane waves fade out), the single k-point (0.25, 0.25), Gaussian smearing of 0.02 eV and a dipole correction. Each gas is one molecule in a box, at the same cutoff. Structures were converged on r²SCAN+rVV10's own forces, to 0.03 eV/Å unless a doubt says otherwise, by our optimiser, in which a learned potential only chooses the next point. Each energy is then a single point with a search for lower electronic states, magnetic ones included. The values in HSE06-D3(BJ), rev-vdW-DF2 and RPBE are such single points on r²SCAN+rVV10's structures, and not those methods' own minima or saddles. RPBE has no dispersion term, so can put a state that dispersion binds, as it does a large adsorbed molecule, far too high.", "search": "Paths were searched with the potential PET-MAD (PET-MAD-S 1.6, learned from r²SCAN without spin), with D3(BJ) added. From 2 choices of reacting atoms it relaxed 106 poses with the bonds half made, tried to climb from 12 of them to saddles, and drove the bonds from 10 other starts, and found 19 paths, repeats included. 3 of the lowest paths were then tried in DFT. The record gives one that runs downhill from the gas if there is one, and otherwise the lowest, preferring those without side reactions. Each saddle has a negative curvature in DFT, and was followed down on both sides. A lower path, or another reaction altogether, may exist. Any barrier between the gas and the path's start wasn't searched for in DFT.", "zero_point_terms": "They are harmonic, from the vibrations of 10 atoms at and around the reacting bonds, with all the others held. Each is for r²SCAN+rVV10's own states, and needn't suit a method whose value is between others.", "warnings": "The optimiser's points go through the program's interface for dynamics, which can warn of a trajectory's energy whenever the search jumps to an unrelated structure. A real change of electronic state at a given structure shows against its single point, and is then listed as a doubt."}, "known_errors": ["This sort of step missed our check against measurements. Against 3 measured activation energies of hydrides' and HCl's sticking on Si(001) and Ge(001), with zero-point terms added and the lowest of our mechanisms for each, r²SCAN+rVV10 was off by 0.33 eV on average (98% of their mean size), and too low in each. On the same structures the error was 0.26 eV (77%) in HSE06-D3(BJ), 0.21 eV (62%) in rev-vdW-DF2, 0.19 eV (57%) in RPBE. An apparent activation energy of sticking is only a rough measure of the saddle's energy from the gas.", "In 94 random steps of this kind, a second search with two to four times the tries found a path more than 0.1 eV lower, or one with no barrier, in 6, where barriers averaged 1.0 eV. Six slower ones hadn't ended, and neither search can find a mechanism that wasn't among its routes.", "On our structures, mostly of non-metals, VASP's single points repeated 133 of r²SCAN+rVV10's barriers to 0.008 eV on average (1% of their mean size), and 159 reaction energies to 0.012 eV (1%). A finer k-mesh moved such values by under 0.01 eV on average (under 1%), and by 0.17 eV at most.", "Energies are electronic ones, extrapolated to no smearing, with no zero-point, thermal or entropy terms and no spin–orbit coupling. They hold for this slab and coverage, and the slab's size wasn't varied for this case."], "reacting_bonds": {"site_and_mechanism": "SH goes to a surface Ge atom and H to the other", "bonds_to_form": ["S145–Ge11", "H146–Ge15"], "bonds_to_break": ["S145–H146"]}, "outcome": "One saddle was found on the path.", "values": [{"quantity": "barrier", "definition": "The energy of the saddle less that of the adsorbed complex. The path itself starts 0.04 eV above the latter, and no barrier between those two was calculated.", "eV": {"r²SCAN+rVV10": 0.21, "HSE06-D3(BJ)": 0.33, "rev-vdW-DF2": 0.26, "RPBE": 0.26}, "agreement": "The slab's 3 methods with dispersion span 0.12 eV, or 57% of r²SCAN+rVV10's value.", "zero_point_term_to_add_eV": {"r²SCAN+rVV10": -0.1}}, {"quantity": "saddle's energy from the gas", "definition": "The energy of the saddle less that of the reactants apart. It's negative where the saddle lies below the gas's level.", "eV": {"r²SCAN+rVV10": -0.58, "HSE06-D3(BJ)": -0.51, "rev-vdW-DF2": -0.41, "RPBE": 0.0}, "agreement": "The slab's 3 methods with dispersion agree on the sign, and span 0.17 eV, or 29% of r²SCAN+rVV10's value.", "zero_point_term_to_add_eV": {"r²SCAN+rVV10": -0.02}}, {"quantity": "reverse barrier", "definition": "The energy of the saddle less that of the path's end.", "eV": {"r²SCAN+rVV10": 0.94, "HSE06-D3(BJ)": 0.98, "rev-vdW-DF2": 0.78, "RPBE": 0.84}, "agreement": "The slab's 3 methods with dispersion span 0.20 eV, or 21% of r²SCAN+rVV10's value.", "zero_point_term_to_add_eV": {"r²SCAN+rVV10": -0.06}}, {"quantity": "adsorption energy", "definition": "The energy of the adsorbed complex less that of the reactants apart. It's negative where the gas binds, before it reacts. Only places near the reacting sites were searched.", "eV": {"r²SCAN+rVV10": -0.79, "HSE06-D3(BJ)": -0.83, "rev-vdW-DF2": -0.66, "RPBE": -0.26}, "agreement": "The slab's 3 methods with dispersion agree on the sign, and span 0.17 eV, or 22% of r²SCAN+rVV10's value. RPBE, without dispersion, has the same sign as r²SCAN+rVV10.", "zero_point_term_to_add_eV": {"r²SCAN+rVV10": 0.08}}, {"quantity": "reaction energy", "definition": "The energy of the path's end less that of the reactants apart. It's negative where the step releases energy. The product is the minimum in which this path ends, and may not be the lowest.", "eV": {"r²SCAN+rVV10": -1.52, "HSE06-D3(BJ)": -1.49, "rev-vdW-DF2": -1.19, "RPBE": -0.84}, "agreement": "The slab's 3 methods with dispersion agree on the sign, and span 0.33 eV, or 22% of r²SCAN+rVV10's value. RPBE, without dispersion, has the same sign as r²SCAN+rVV10.", "zero_point_term_to_add_eV": {"r²SCAN+rVV10": 0.04}}], "rate_constants": {"about": "log₁₀ of rates in s⁻¹ over one saddle at one site, by harmonic transition-state theory. Each takes its method's energies, and r²SCAN+rVV10's quantum vibrations of the atoms that the zero-point terms cover, with those under 50 cm⁻¹ raised to that. The spread is that of the methods with dispersion. It isn't the whole error, since tunnelling, other paths, anharmonic motion and the other atoms' entropy are left out. None is given where a barrier is too low for the theory, or from a molecule that the method binds by under 3kT. They haven't been checked against measurements, and aren't rates of growth or etching.", "tables": [{"of": "From the gas over the saddle. It's for a free site and an ideal gas at 1 Torr, and holds while adsorbed molecules mostly desorb again. None is given where they would mostly fill the site.", "rates": [{"celsius": 500, "log10_per_second": {"r²SCAN+rVV10": null, "HSE06-D3(BJ)": null, "rev-vdW-DF2": 4.6, "RPBE": 1.9}}]}, {"of": "From the adsorbed complex over the saddle. The molecule can desorb instead, so this doesn't rank gases by how readily they react.", "rates": [{"celsius": 300, "log10_per_second": {"r²SCAN+rVV10": 10.9, "HSE06-D3(BJ)": 9.9, "rev-vdW-DF2": 10.5, "RPBE": 10.4}, "spread_in_decades": 1.0}, {"celsius": 400, "log10_per_second": {"r²SCAN+rVV10": 11.0, "HSE06-D3(BJ)": 10.2, "rev-vdW-DF2": 10.7, "RPBE": 10.6}, "spread_in_decades": 0.8}, {"celsius": 500, "log10_per_second": {"r²SCAN+rVV10": 11.2, "HSE06-D3(BJ)": 10.4, "rev-vdW-DF2": 10.9, "RPBE": null}, "spread_in_decades": 0.8}]}, {"of": "Backwards from the path's end over the saddle.", "rates": [{"celsius": 300, "log10_per_second": {"r²SCAN+rVV10": 4.4, "HSE06-D3(BJ)": 4.0, "rev-vdW-DF2": 5.8, "RPBE": 5.3}, "spread_in_decades": 1.8}, {"celsius": 400, "log10_per_second": {"r²SCAN+rVV10": 5.6, "HSE06-D3(BJ)": 5.3, "rev-vdW-DF2": 6.7, "RPBE": 6.3}, "spread_in_decades": 1.4}, {"celsius": 500, "log10_per_second": {"r²SCAN+rVV10": 6.4, "HSE06-D3(BJ)": 6.2, "rev-vdW-DF2": 7.5, "RPBE": 7.1}, "spread_in_decades": 1.3}]}]}, "states": {"about": "All of these are r²SCAN+rVV10's, unless a key names another method. An atom's number is its place in the cell, and a bonded neighbour is any atom within about 1.3 times the sum of the covalent radii, which at a saddle can be a mere contact. Energies count from the surface before the step, with any arriving gas far away. An imaginary wavenumber is from DFT's curvature along a direction that the optimiser's model gave, so its size is a lower limit. Stiff vibrations are the harmonic ones above 1300 cm⁻¹, of the atoms around the reacting bonds alone. Bader's charges are left out where their basins were doubtful, and on a slab with covalent bonds between like atoms, where their signs can mislead. Löwdin's are on another scale, and are too positive by the electrons that their orbitals miss, as their mean shows. A slab's gap and edges are those of the whole thin slab at its k-points, surface states and underside included, so they aren't the material's own. Those points omit Γ, so they can overstate even the slab's gap, and serve only to compare states. Where a molecule has no bound empty level, its LUMO is a state of its box. The dipole is the whole cell's, and is positive where its positive end is on top.", "in_order": [{"state": "the surface before the step", "is": "a minimum", "bonded_neighbours_Å": {"Ge11": "Ge27 2.44, Ge23 2.44, Ge12 2.53", "Ge15": "Ge27 2.53, Ge31 2.53, Ge16 2.53"}, "loewdin_charges_e": {"Ge11": 0.2, "Ge15": -0.09, "mean of all atoms": 0.03}, "gap_eV": {"r²SCAN+rVV10": 0.72, "HSE06-D3(BJ)": 1.07}, "band_edges_from_the_vacuum_eV": {"r²SCAN+rVV10": {"highest_filled": -5.14, "lowest_empty": -4.41}, "HSE06-D3(BJ)": {"highest_filled": -5.23, "lowest_empty": -4.15}}, "dipole_e_Å": -0.1}, {"state": "the arriving gas", "is": "a molecule of H₂S", "lengths_Å": {"S145–H146": 1.34}, "stiff_vibrations_per_cm": [2704, 2718], "bonded_neighbours_Å": {"S145": "H146 1.34, H147 1.34", "H146": "S145 1.34"}, "loewdin_charges_e": {"S145": -0.18, "H146": 0.17, "mean of all atoms": 0.05}, "homo_lumo_gap_eV": {"r²SCAN+rVV10": 6.17, "HSE06-D3(BJ)": 6.45}}, {"state": "the adsorbed complex", "is": "a minimum off the path, the lowest that was found with the gas whole, which may lie at another site", "energy_eV": -0.79, "lengths_Å": {"S145–H146": 1.36, "S145–Ge16": 2.54, "H146–Ge16": 2.93}, "stiff_vibrations_per_cm": [2514, 2556], "bonded_neighbours_Å": {"Ge16": "Ge28 2.46, Ge32 2.47, Ge15 2.58, S145 2.54", "S145": "H147 1.35, H146 1.36, Ge16 2.54", "H146": "S145 1.36"}, "loewdin_charges_e": {"Ge16": 0.13, "S145": 0.12, "H146": 0.18, "mean of all atoms": 0.03}, "gap_eV": {"r²SCAN+rVV10": 0.73, "HSE06-D3(BJ)": 1.08}, "dipole_e_Å": 0.16, "other_bonds_since_the_reactants": "Ge16–S145 formed"}, {"state": "the path's start", "is": "a minimum", "energy_eV": -0.75, "lengths_Å": {"S145–Ge11": 2.54, "H146–Ge15": 2.8, "S145–H146": 1.36}}, {"state": "the saddle", "is": "a saddle", "energy_eV": -0.58, "lengths_Å": {"S145–Ge11": 2.4, "H146–Ge15": 1.85, "S145–H146": 1.7}, "angles_deg": {"H146–S145–Ge11": 91, "S145–H146–Ge15": 154}, "imaginary_wavenumber_per_cm": 762, "stiff_vibrations_per_cm": [2651], "bonded_neighbours_Å": {"Ge11": "S145 2.40, Ge27 2.46, Ge23 2.50, Ge12 2.57", "Ge15": "H146 1.85, Ge27 2.48, Ge16 2.50, Ge31 2.51", "S145": "H147 1.35, H146 1.70, Ge11 2.40", "H146": "S145 1.70, Ge15 1.85"}, "loewdin_charges_e": {"Ge11": 0.14, "Ge15": -0.09, "S145": -0.03, "H146": 0.07, "mean of all atoms": 0.03}, "gap_eV": {"r²SCAN+rVV10": 0.75, "HSE06-D3(BJ)": 1.1}, "dipole_e_Å": 0.07}, {"state": "the path's end", "is": "a minimum", "energy_eV": -1.52, "lengths_Å": {"S145–Ge11": 2.26, "H146–Ge15": 1.53, "S145–H146": 4.03}, "stiff_vibrations_per_cm": [2068, 2672], "bonded_neighbours_Å": {"Ge11": "S145 2.26, Ge27 2.46, Ge23 2.47, Ge12 2.58", "Ge15": "H146 1.53, Ge31 2.45, Ge27 2.45, Ge16 2.50", "S145": "H147 1.34, Ge11 2.26", "H146": "Ge15 1.53"}, "loewdin_charges_e": {"Ge11": 0.19, "Ge15": 0.11, "S145": -0.24, "H146": 0.0, "mean of all atoms": 0.03}, "gap_eV": {"r²SCAN+rVV10": 0.74, "HSE06-D3(BJ)": 1.08}, "dipole_e_Å": -0.16}]}, "structures": {"about": "Positions in Å of the reacting groups and the atoms that hold them, with the vacuum along +z. The slab is periodic in its plane, so two bonded atoms may be printed a cell apart. The minima and saddles are r²SCAN+rVV10's.", "the path's start": "Ge11 8.90 8.02 15.06; Ge12 11.37 8.01 15.76; Ge15 8.63 11.96 15.69; Ge16 11.01 11.99 14.90; Ge23 8.09 5.88 14.13; Ge27 8.12 10.12 14.04; Ge31 8.08 13.86 14.14; S145 7.83 8.36 17.34; H146 8.01 9.71 17.25; H147 8.96 8.20 18.07", "the saddle": "Ge11 8.88 8.11 15.18; Ge12 11.39 8.03 15.76; Ge15 8.67 11.87 15.51; Ge16 11.08 11.97 14.88; Ge23 8.09 5.94 14.21; Ge27 8.14 10.07 13.89; Ge31 8.05 13.89 14.17; S145 7.95 8.95 17.23; H146 8.25 10.55 16.74; H147 9.08 8.90 17.96", "the path's end": "Ge11 8.83 7.97 15.36; Ge12 11.38 7.99 15.79; Ge15 8.73 11.99 15.28; Ge16 11.20 11.99 14.90; Ge23 8.12 5.94 14.14; Ge27 8.08 9.94 14.09; Ge31 8.06 14.00 14.06; S145 7.80 8.10 17.37; H146 8.40 12.03 16.77; H147 8.89 7.75 18.07"}, "run_times": ["relaxations with the learned potential PET-MAD and D3(BJ) (144 atoms): 27 s on 8 vCPUs (AMD EPYC).", "r²SCAN+rVV10 relaxation in our DFT code, with the learned potential PET-MAD choosing the steps, 9 runs (144 to 149 atoms): 69 to 1,292 s each on 16 vCPUs (AMD EPYC, Intel Xeon).", "r²SCAN+rVV10 single point in our DFT code, with a search for lower electronic states, 10 runs (144 to 147 atoms): 153 to 1,233 s each on 16 vCPUs (AMD EPYC, Intel Xeon).", "search for the step's paths with the learned potential PET-MAD and D3(BJ) (147 atoms): 2,703 s on 16 vCPUs (AMD EPYC).", "r²SCAN+rVV10 relaxation of a molecule in our DFT code, with the learned potential PET-MAD choosing the steps (3 atoms): 16 s on 8 vCPUs (AMD EPYC).", "r²SCAN+rVV10 single point of a molecule in our DFT code, with a search for lower electronic states (3 atoms): 17 s on 8 vCPUs (AMD EPYC).", "r²SCAN+rVV10 search for saddles and their ends in our DFT code, with the learned potential PET-MAD choosing the steps (147 atoms): 2,469 s on 16 vCPUs (Intel Xeon).", "rev-vdW-DF2 single point of a molecule in our DFT code, with a search for lower electronic states (3 atoms): 11 s on 8 vCPUs (AMD EPYC).", "RPBE single point of a molecule in our DFT code, with a search for lower electronic states (3 atoms): 8 s on 8 vCPUs (AMD EPYC).", "HSE06-D3(BJ) single point of a molecule in our DFT code, with a search for lower electronic states (3 atoms): 14 s on 8 vCPUs (AMD EPYC).", "rev-vdW-DF2 single point in our DFT code, with a search for lower electronic states (144 atoms): 121 s on 16 vCPUs (AMD EPYC).", "RPBE single point in our DFT code, with a search for lower electronic states (144 atoms): 123 s on 16 vCPUs (AMD EPYC).", "HSE06-D3(BJ) single point in our DFT code, with a search for lower electronic states (144 atoms): 33 s on one H200.", "rev-vdW-DF2 single points on 3 structures in our DFT code, with a search for lower electronic states (147 atoms): 1,512 s on 16 vCPUs (Intel Xeon).", "RPBE single points on 3 structures in our DFT code, with a search for lower electronic states (147 atoms): 626 s on 16 vCPUs (AMD EPYC).", "HSE06-D3(BJ) single points on 3 structures in our DFT code, with a search for lower electronic states (147 atoms): 115 s on one H100.", "r²SCAN+rVV10 force constants by finite differences in our DFT code, 4 runs (144 to 147 atoms): 932 to 3,168 s each on 16 vCPUs (AMD EPYC, Intel Xeon).", "r²SCAN+rVV10 force constants by finite differences in our DFT code (3 atoms): 31 s on 8 vCPUs (AMD EPYC)."]}